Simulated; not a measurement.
{"formula": "LiF", "space_group": "Fm-3m", "property": "relaxed structure and ground state", "method": {"name": "LDA", "program": "dft", "in_general": "The crystal is relaxed with density functional theory in a plane-wave PAW code, using LDA, the local density approximation, with spin. DFT starts from a learned potential's guess (PET-MAD or PET-OMat) where that lies near the starting structure, and from the starting structure too where the guess goes far. A few collinear magnetic orders are tried wherever a moment survives, and the relaxation keeps the starting symmetry unless such an order lowers it. All this is at 0 K, for perfectly ordered crystals, without zero-point energy, spin–orbit coupling, a Hubbard U or long-range dispersion forces.", "caveats": ["Its PAW files were made for PBE, and in tests two programs' LDA formation energies typically differed by 0.01 eV per atom, and by 0.02 in oxides."]}, "values": {"volume_Å3_per_atom": 7.47, "density_g_per_cm3": 2.88, "formation_energy_eV_per_atom": -3.18, "band_gap_eV": 9.7, "least_direct_gap_eV": 9.7, "magnetic_order": "none"}, "structure": {"cell": {"a": 3.909}, "sites": [["Li", "4a", 0, 0, 0], ["F", "4b", 0.5, 0.5, 0.5]], "relaxed_in": "LDA", "starting_structure": "a measured one from the Crystallography Open Database", "before_relaxation": {"space_group": "Fm-3m", "cell": {"a": 4.028}, "sites": [["Li", "4a", 0, 0, 0], ["F", "4b", 0.5, 0.5, 0.5]]}}, "measured": ["Measured at an unlisted temperature: a = 4.028 Å (Ott, Zeitschrift für Kristallographie, 1926; COD 1010990). Cells that old were often given in kX units, and so may be 0.2% too short. The relaxed volume is 8.6% smaller."], "notes_on_the_results": {"notes": ["Relaxed LiF: space group Fm-3m, 2 atoms in the primitive cell, 7.47 Å³ per atom, 2.88 g/cm³", "Neighbours: Li has 6 F at 1.95 Å [LiF₆ octahedron]. F has 6 Li at 1.95 Å. The shortest Li–Li distance is 2.76 Å.", "Formation energy: −3.180 eV per atom, from bcc Li (space group Im-3m) and F₂ molecules.", "Magnetism: no moments survive from a start with parallel spins.", "Band gap (LDA): 9.70 eV, direct, at Γ. The valence bands are as high at a point near k = (0.13, 0.13, 0), to within 0.01 eV. Here k is in the reciprocal axes of the conventional cell."]}, "run_times": {"this_calculation": ["LDA single point, 2 runs (2 atoms): 1 s (14×14×14 k-mesh) and 2 s (8×8×8 k-mesh, spin-polarised) on 4 vCPUs (Intel Xeon).", "LDA relaxation (2 atoms, 8×8×8 k-mesh, 5 steps): 2 s on 4 vCPUs (Intel Xeon).", "LDA single point with band energies, 2 runs (2 atoms, 8×8×8 k-mesh): 1 s (bands at 9 k-points) and 1 s (bands at 133 k-points) on 4 vCPUs (Intel Xeon 6975P-C).", "Together these used 24 vCPU-seconds."]}}